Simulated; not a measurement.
{"formula": "Y2CuO4", "space_group": "I4/mmm", "property": "electronic permittivity and Born charges", "method": {"name": "HSE06 perturbation theory, with the ions held, on the structure from r²SCAN, in its magnetic order and averaged over that order's domains", "program": "dft", "known_error": "In our tests of HSE06 on 15 magnetic insulators, beside four in which it gave no value or didn't finish, the electronic permittivity was typically 6% from the measured one, and no crystal's mean error was much over 10%, except in two compounds of Eu, whose values were 20 and 51% too high."}, "notes": ["The indices and the reflectance, at normal incidence, hold well below the gap and above the vibrations, and the polarisability is by Clausius and Mossotti's relation. A single permittivity is a mean over directions, and the single index and the reflectance follow from the mean electronic permittivity. The principal indices are listed lowest first, and the birefringence is their spread.", "Tensors have x along a and y in the plane of a and b, and a Born tensor is that of the atom at its site's listed position, with a row for each direction of the field. An element's sites are numbered in the structure's order.", "The structure's stability wasn't tested in HSE06.", "The remaining notes are on the crystal's structure and ground state.", "r²SCAN can choose the wrong magnetic order, or give one to a crystal that really has none."], "caution": "Some of these results are doubtful; see the notes after them.", "values": {"electronic_permittivity": 4.51, "refractive_index": 2.12, "principal_refractive_indices": [1.936, 2.211, 2.211], "birefringence": 0.276, "reflectance_below_the_gap": 0.129, "electronic_polarisability_Å3_per_formula_unit": 11.1, "electronic_permittivity_tensor": [[4.89, 0, 0], [0, 4.89, 0], [0, 0, 3.75]], "born_charges_e": [{"site": "Y", "mean": 3.78, "tensor": [[3.86, 0, 0], [0, 3.86, 0], [0, 0, 3.61]]}, {"site": "Cu", "mean": 1.92, "tensor": [[2.53, 0, 0], [0, 2.53, 0], [0, 0, 0.7]]}, {"site": "O1", "mean": -2.26, "tensor": [[-2.09, 0, 0], [0, -2.88, 0], [0, 0, -1.8]]}, {"site": "O2", "mean": -2.48, "tensor": [[-2.63, 0, 0], [0, -2.63, 0], [0, 0, -2.16]]}]}, "structure": {"cell": {"a": 3.845, "c": 11.627}, "sites": [["Y", "4e", 0, 0, 0.3488], ["Cu", "2a", 0, 0, 0], ["O", "4c", 0, 0.5, 0], ["O", "4d", 0, 0.5, 0.25]], "relaxed_in": "r²SCAN", "starting_structure": "a calculated one from the Open Quantum Materials Database"}, "ground_state": {"method": "r²SCAN", "program": "dft", "energy_above_hull_meV_per_atom": 31, "magnetic_order": "antiferromagnetic"}, "notes_on_the_results": {"notes": ["Where the gap without exact exchange is narrow or closed, as it is here, HSE06's electronic permittivity can be far off.", "The remaining notes are on the crystal's structure and ground state.", "Another structure of this formula, one from the Materials Project in space group Cmce, lies 11 meV per atom below the crystal.", "Without a U, the gap in r²SCAN of a compound with moments on an open d shell can be several times too narrow."]}, "run_times": {"this_property": ["HSE06 single point (14 atoms, 48 k-points, spin-polarised): 36 s on 16 vCPUs (AMD EPYC).", "HSE06 DFPT permittivity and Born charges with their ground state (14 atoms, 48 k-points, spin-polarised): 9.0 min on 32 vCPUs (AMD EPYC).", "Together these used 4.9 vCPU-hours."]}}